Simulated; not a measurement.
{"material": "amorphous SiO₂/largely crystalline HfO₂ with an oxide layer of 50% In and 50% Li, at 3.6×10¹⁴ cations/cm²", "family": "thinner and thicker dipole layers between amorphous silica and largely crystalline hafnia", "design": {"dopant": "Li", "codopant": "In", "share": 50, "cations": 4}, "added_cations_1e14_per_cm2": {"In": 1.81, "Li": 1.81}, "method": "Learned potentials made this structure. NEP89 quenched the two films, and PET-MAD relaxed them, and then, with every mass set to 25 u, melted the middle of the stack at 5000 K, held it at 3200 K for 4.5 ps, cooled it to 1400 K in 9 ps and then to 100 K, and relaxed it. r²SCAN at 500 eV (PAW, Γ point, dipole correction) then relaxed it for up to 12 steps, towards 0.12 eV/Å. Atoms tagged 0 stayed where the potentials put them, and those tagged 2 moved as one body. The undoped stacks' and crystalline oxides' values were calculated beforehand in the DFT code, with the same PAW files. A threshold shift is the vacuum step of a blank, which is the same stack with a layer of HfO₂, less this stack's. The blank's layer has as many cations as this one. What HSE06 adds to the blank is taken from a blank with eight. No cell was tested for whether bonds still join the silica to the hafnia.", "check_against_measurements": "At this dose the method failed its check. With La, Al and Y, mean shifts from the blank were 0.165 V off, where predicting no shift gives 0.166, though the three came out in the measured order. From the stack with no layer, which wasn't the check's zero, they were 0.05 V off. The measured values were interpolated or scaled from other doses, and the other elements and quantities are unchecked at this one. No measured shift was compared for In. No measured shift was compared for Li.", "limits": "There is no silicon channel, gate metal or fixed charge, and the layer was put at the interface by hand. The potentials have no explicit long-range electrostatics. PET-MAD's energies favour large dipoles more than r²SCAN's do, so it probably exaggerates differences between layers. The slab's free faces can set its gap. The melt's height is fixed by an assumed volume for each oxide, which the added thickness mostly repeats.", "note": "This is one small glass. Its step scatters from glass to glass by 0.6 to 1.2 V, depending on the layer, so only the mean of many is a prediction. A state's shares are as the DFT code divides it among the atoms, and another division would give other shares.", "zero_of_the_shifts": "The blank only adds HfO₂ to HfO₂, which should shift nothing, yet its vacuum step lies 0.21 ± 0.05 V from that of the stack with no layer, for an unknown cause. So the zero of these shifts is unsure by about that much, and those from the blank were mostly more negative than the measured ones.", "threshold_shift_of_all_cells_V": {"mean": -0.477, "standard_error": 0.083, "cells": 128, "mean_from_the_stack_with_no_layer": -0.264}, "r2SCAN": {"vacuum_step_hafnia_less_silica_eV": -1.031, "slab_gap_eV": 4.42, "highest_filled_state_shares": {"O": 0.95, "Si": 0.0, "Hf": 0.05, "Li": 0.0, "In": 0.0}, "lowest_empty_state_shares": {"O": 0.52, "Si": 0.02, "Hf": 0.29, "Li": 0.01, "In": 0.16}, "threshold_shift_V": -0.582, "largest_force_left_eV_per_angstrom": 0.101, "dopants": {"In": {"effective_coordination_number": 4.89, "oxygen_bond_angstrom": 2.126, "share_of_its_oxygens_on_Si": 0.1, "share_of_its_oxygens_on_Hf": 1.0}, "Li": {"effective_coordination_number": 3.38, "oxygen_bond_angstrom": 2.009, "share_of_its_oxygens_on_Si": 0.57, "share_of_its_oxygens_on_Hf": 0.86}}, "Si_O_Si_bridges": 45, "oxygens_on_one_Si": 7, "O_O_bonds": 0}, "structure_from_the_learned_potentials": {"cell_angstrom": [10.5, 10.5, 27.0], "elements": "O O O O O O Si O O O O Si O Si O O O O O O Si Si O O O Si O O Si Si O O Si O O O Si Si O O O Si O Si O Si O O O O O Si Si Si O O Si Si O Si O Si O Si O O O Si O O O Si O Hf Hf O O Hf O Hf Hf O O Hf O O Hf O O O O O Hf Hf Hf O O O O O O Hf O Hf O O O Hf O Hf O Hf Hf Hf O O Hf O O O O O O Hf O O O O O O O O Hf O O O Hf Hf O O Hf Hf O O O O O O Li In Li In", "tags": "01110010100100101010101110010100001011001011010001100111001001001101110112221122112222222111111122212222122211122111112121111222112112212122211111111111", "positions_angstrom": [[5.513, 0.102, 5.359], [9.809, 0.455, 9.537], [0.534, 6.851, 11.624], [5.531, 7.277, 10.384], [1.048, 9.253, 6.122], [4.401, 6.578, 8.247], [4.345, 3.707, 9.484], [0.268, 1.223, 5.318], [6.344, 0.936, 12.593], [9.171, 1.807, 7.304], [7.974, 6.078, 5.19], [5.16, 0.875, 13.742], [6.774, 4.021, 6.168], [9.333, 6.546, 7.931], [8.473, 0.462, 11.598], [2.059, 8.61, 8.436], [9.392, 8.802, 10.968], [5.366, 3.629, 8.25], [9.381, 6.572, 9.555], [2.837, 3.448, 8.809], [4.792, 7.919, 9.128], [8.251, 4.642, 5.968], [4.44, 5.024, 10.409], [8.376, 6.746, 12.083], [5.457, 2.036, 14.838], [6.03, 10.327, 8.373], [4.247, 4.987, 6.205], [6.418, 0.074, 9.941], [10.263, 1.562, 8.456], [2.39, 9.711, 9.62], [8.074, 7.434, 7.377], [4.642, 2.486, 5.951], [9.298, 1.867, 5.684], [9.106, 3.44, 5.246], [0.231, 0.578, 12.309], [2.879, 0.58, 5.858], [6.95, 10.386, 11.478], [1.8, 7.04, 12.633], [4.71, 0.629, 7.832], [7.489, 8.835, 5.263], [3.796, 1.294, 12.881], [4.408, 0.924, 6.242], [3.251, 6.81, 11.877], [3.708, 2.665, 11.984], [7.22, 0.104, 7.319], [4.711, 6.287, 11.37], [5.75, 8.758, 8.136], [9.016, 5.047, 7.358], [2.831, 7.26, 6.302], [2.562, 0.852, 9.656], [1.254, 9.535, 10.754], [1.318, 0.357, 6.238], [1.547, 7.996, 7.029], [2.004, 2.402, 9.77], [1.836, 8.408, 13.522], [2.194, 2.798, 11.354], [7.268, 7.373, 5.943], [4.265, 6.544, 6.625], [6.791, 8.882, 12.056], [5.257, 3.793, 6.637], [1.049, 0.831, 7.775], [7.042, 7.42, 12.763], [5.643, 7.14, 5.983], [7.098, 10.354, 5.708], [4.627, 2.553, 10.619], [3.855, 9.044, 9.91], [0.276, 7.023, 7.311], [10.159, 10.236, 10.964], [1.678, 5.809, 13.685], [0.456, 2.726, 9.338], [8.124, 0.929, 5.046], [9.56, 7.214, 11.045], [5.327, 1.556, 17.653], [0.368, 1.774, 21.524], [0.369, 7.029, 21.522], [5.621, 2.927, 21.945], [3.745, 9.234, 16.384], [5.792, 3.088, 16.521], [9.122, 8.179, 21.946], [9.12, 9.614, 20.418], [0.561, 0.329, 17.69], [9.141, 10.073, 18.126], [2.114, 8.177, 21.948], [7.368, 7.03, 21.527], [7.368, 0.525, 19.937], [3.868, 0.525, 19.935], [2.119, 4.363, 20.425], [5.619, 8.178, 21.954], [9.119, 5.736, 21.895], [5.616, 4.499, 18.308], [7.017, 9.382, 16.36], [0.148, 7.435, 15.884], [5.395, 8.329, 15.544], [2.011, 8.269, 15.615], [7.203, 0.279, 17.784], [7.643, 2.011, 16.802], [7.372, 3.251, 20.13], [3.869, 5.776, 19.94], [0.372, 5.768, 19.942], [8.994, 10.155, 14.561], [0.37, 3.242, 20.133], [3.868, 7.027, 21.526], [5.616, 0.487, 21.892], [2.118, 9.612, 20.417], [2.183, 6.922, 17.281], [0.369, 8.492, 20.124], [2.122, 5.735, 21.896], [5.62, 4.368, 20.421], [4.167, 4.443, 16.237], [3.831, 0.131, 17.856], [5.766, 6.351, 12.623], [5.618, 9.615, 20.423], [9.122, 4.365, 20.424], [7.272, 5.827, 17.829], [5.606, 6.941, 17.248], [9.071, 4.631, 18.237], [3.383, 4.959, 14.366], [5.598, 9.685, 18.413], [2.117, 2.924, 21.953], [10.434, 2.172, 17.162], [3.869, 3.25, 20.136], [9.387, 2.85, 14.429], [2.192, 4.588, 18.281], [3.873, 5.83, 17.75], [7.291, 4.544, 16.226], [9.118, 0.484, 21.89], [3.87, 8.498, 20.137], [0.368, 0.518, 19.939], [7.136, 7.62, 14.384], [2.435, 1.476, 17.438], [7.368, 5.777, 19.942], [2.149, 3.506, 14.794], [9.184, 1.115, 13.447], [9.119, 2.926, 21.95], [5.617, 5.736, 21.895], [3.869, 6.943, 15.071], [7.369, 1.781, 21.52], [0.178, 6.158, 17.562], [7.368, 8.499, 20.136], [2.117, 0.482, 21.889], [3.868, 1.777, 21.521], [9.072, 3.399, 16.369], [2.086, 9.661, 18.409], [0.974, 9.928, 15.987], [4.141, 3.958, 12.852], [5.067, 9.865, 14.252], [8.777, 7.102, 17.464], [0.16, 4.75, 16.187], [1.903, 10.182, 12.655], [1.787, 3.251, 16.76], [0.518, 4.332, 14.237], [8.849, 8.502, 15.767]]}, "structure_after_r2SCAN": {"cell_angstrom": [10.5, 10.5, 27.0], "elements": "O O O O O O Si O O O O Si O Si O O O O O O Si Si O O O Si O O Si Si O O Si O O O Si Si O O O Si O Si O Si O O O O O Si Si Si O O Si Si O Si O Si O Si O O O Si O O O Si O Hf Hf O O Hf O Hf Hf O O Hf O O Hf O O O O O Hf Hf Hf O O O O O O Hf O Hf O O O Hf O Hf O Hf Hf Hf O O Hf O O O O O O Hf O O O O O O O O Hf O O O Hf Hf O O Hf Hf O O O O O O Li In Li In", "tags": "01110010100100101010101110010100001011001011010001100111001001001101110112221122112222222111111122212222122211122111112121111222112112212122211111111111", "positions_angstrom": [[5.513, 0.102, 5.359], [9.847, 0.449, 9.548], [0.585, 6.711, 11.471], [5.49, 7.229, 10.374], [1.048, 9.253, 6.122], [4.401, 6.578, 8.247], [4.35, 3.63, 9.48], [0.268, 1.223, 5.318], [6.388, 0.633, 12.683], [9.171, 1.807, 7.304], [7.974, 6.078, 5.19], [5.042, 0.46, 13.651], [6.774, 4.021, 6.168], [9.333, 6.546, 7.931], [8.438, 0.294, 11.498], [2.059, 8.61, 8.436], [9.441, 8.689, 10.876], [5.366, 3.629, 8.25], [9.345, 6.47, 9.533], [2.837, 3.448, 8.809], [4.786, 7.915, 9.126], [8.251, 4.642, 5.968], [4.468, 4.91, 10.429], [8.456, 6.603, 12.066], [5.19, 1.55, 14.826], [6.03, 10.327, 8.373], [4.247, 4.987, 6.205], [6.369, 0.002, 9.955], [10.263, 1.562, 8.456], [2.394, 9.698, 9.628], [8.074, 7.434, 7.377], [4.642, 2.486, 5.951], [9.298, 1.867, 5.684], [9.106, 3.44, 5.246], [0.1, 0.364, 12.417], [2.879, 0.58, 5.858], [6.943, 10.182, 11.442], [1.767, 6.785, 12.573], [4.71, 0.629, 7.832], [7.489, 8.835, 5.263], [3.792, 0.944, 12.661], [4.408, 0.924, 6.242], [3.251, 6.647, 11.88], [3.724, 2.4, 11.907], [7.22, 0.104, 7.319], [4.716, 6.194, 11.342], [5.75, 8.758, 8.136], [9.016, 5.047, 7.358], [2.831, 7.26, 6.302], [2.57, 0.83, 9.592], [1.268, 9.539, 10.77], [1.318, 0.357, 6.238], [1.547, 7.996, 7.029], [1.998, 2.372, 9.732], [1.725, 8.112, 13.51], [2.212, 2.678, 11.327], [7.268, 7.373, 5.943], [4.265, 6.544, 6.625], [6.852, 8.67, 11.995], [5.257, 3.793, 6.637], [1.049, 0.831, 7.775], [7.085, 7.213, 12.722], [5.643, 7.14, 5.983], [7.098, 10.354, 5.708], [4.645, 2.416, 10.544], [3.855, 9.03, 9.916], [0.276, 7.023, 7.311], [10.139, 10.16, 10.962], [1.542, 5.498, 13.533], [0.454, 2.733, 9.321], [8.124, 0.929, 5.046], [9.594, 7.107, 11.0], [5.075, 1.115, 17.604], [0.085, 1.243, 21.402], [0.086, 6.498, 21.4], [5.338, 2.396, 21.824], [3.55, 8.845, 16.218], [5.548, 2.651, 16.466], [8.839, 7.648, 21.825], [8.836, 9.083, 20.296], [0.298, -0.099, 17.584], [8.873, 9.599, 17.973], [1.83, 7.645, 21.826], [7.085, 6.499, 21.405], [7.085, -0.006, 19.816], [3.585, -0.006, 19.813], [1.836, 3.832, 20.303], [5.336, 7.647, 21.833], [8.836, 5.205, 21.774], [5.358, 4.017, 18.201], [6.731, 8.97, 16.277], [-0.073, 7.05, 15.873], [5.178, 7.904, 15.405], [1.782, 7.871, 15.575], [6.91, -0.15, 17.688], [7.385, 1.6, 16.745], [7.089, 2.72, 20.009], [3.585, 5.245, 19.818], [0.088, 5.236, 19.821], [8.786, 9.88, 14.612], [0.087, 2.711, 20.011], [3.585, 6.496, 21.405], [5.332, -0.044, 21.77], [1.834, 9.081, 20.295], [1.977, 6.453, 17.177], [0.085, 7.96, 20.002], [1.838, 5.203, 21.775], [5.337, 3.836, 20.299], [3.884, 3.968, 16.144], [3.568, -0.307, 17.745], [5.811, 6.172, 12.538], [5.335, 9.084, 20.301], [8.839, 3.834, 20.302], [7.015, 5.395, 17.718], [5.349, 6.476, 17.137], [8.801, 4.156, 18.132], [3.174, 4.552, 14.275], [5.311, 9.213, 18.301], [1.833, 2.393, 21.831], [10.18, 1.724, 17.006], [3.586, 2.719, 20.014], [9.125, 2.562, 14.347], [1.911, 4.107, 18.158], [3.621, 5.345, 17.66], [7.02, 4.125, 16.122], [8.834, -0.047, 21.769], [3.586, 7.967, 20.016], [0.085, -0.014, 19.817], [7.111, 7.326, 14.34], [2.165, 1.048, 17.362], [7.084, 5.246, 19.821], [1.88, 3.13, 14.612], [8.937, 0.816, 13.449], [8.836, 2.395, 21.828], [5.334, 5.205, 21.773], [3.696, 6.5, 14.962], [7.086, 1.25, 21.398], [-0.053, 5.701, 17.488], [7.085, 7.967, 20.014], [1.834, -0.049, 21.767], [3.584, 1.246, 21.399], [8.808, 2.996, 16.293], [1.827, 9.181, 18.271], [0.745, 9.532, 15.886], [4.167, 3.607, 12.879], [4.892, 9.417, 14.047], [8.534, 6.646, 17.405], [-0.086, 4.346, 16.085], [1.789, 9.948, 12.716], [1.531, 2.801, 16.579], [0.264, 4.043, 14.106], [8.653, 8.175, 15.774]]}, "run_times": ["melt and quench of 2 cells with the learned potential PET-MAD, 64 runs (152 atoms): 3,425 to 6,943 s each on 4 vCPUs (AMD EPYC, Intel Xeon).", "r²SCAN relaxation, 128 runs (152 atoms): 103 to 882 s each on 16 vCPUs (AMD EPYC, Intel Xeon).", "HSE06 single point, 4 runs (152 atoms): 341 to 690 s each on 16 vCPUs (AMD EPYC, Intel Xeon)."]}